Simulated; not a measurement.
{"formula": "Hf4AlAs", "space_group": "I422", "property": "phonon-limited electrical resistivity", "method": {"name": "Harmonic phonons and their coupling to the electrons by linear response in PBEsol, with spin–orbit coupling, and then the Boltzmann equation, whose result our own script scales to the converged plasma energy", "program": "dft", "known_error": "In our tests on 16 heavy metals it gave 0.6 to 1.3 times the measured resistivities, and typically 0.85 times."}, "notes": ["The mesh of phonons stands for a supercell 16 Å wide. The electrons' smearing of 0.4 eV, with which the phonons were calculated, can hide a weak charge-density wave. For the sums over the Fermi surface, the phonons and their coupling were interpolated onto a much denser mesh.", "The resistivity that is given without an axis is the inverse of the conductivity's mean over directions, the mean free path is a mean too, and the plasma energy a root mean square.", "In our tests on 19 superconductors, which were without spin–orbit coupling, λ in PBEsol missed the value inferred from experiment by a factor of 1.4 on average.", "It's in PBEsol since we don't run r²SCAN's linear response with spin–orbit coupling."], "caution": "Some of these results are doubtful; see the notes after them.", "values": {"resistivity_300K_microohm_cm": 33, "resistivity_by_axis_300K_microohm_cm": {"a": 39, "c": 25}, "resistivity_rise_300K_percent_per_K": 0.35, "resistivity_77K_microohm_cm": 5.9, "resistivity_of_8nm_wire_along_best_of_three_axes_300K_microohm_cm": 40, "current_weighted_mean_free_path_300K_nm": 9.1, "drude_lifetime_300K_fs": 19, "electronic_thermal_conductivity_by_wiedemann_franz_300K_W_per_m_K": 22, "plasma_energy_eV": 2.8, "plasma_energy_by_axis_eV": {"a": 2.5, "c": 3.3}, "root_mean_square_fermi_speed_1e6_m_per_s": 0.41, "states_of_both_spins_at_fermi_level_per_eV_per_atom": 0.34, "electron_phonon_coupling_lambda": 0.22, "transport_electron_phonon_coupling": 0.22, "phonon_energy_below_which_half_of_the_transport_coupling_lies_meV": 13, "phonon_energy_below_which_half_of_the_resistivity_at_77K_lies_meV": 12}, "structure": {"cell": {"a": 6.658, "c": 5.25}, "sites": [["Hf", "8j", 0.1537, 0.6537, 0.25], ["Al", "2a", 0, 0, 0], ["As", "2b", 0, 0, 0.5]], "relaxed_in": "r²SCAN", "starting_structure": "a calculated one, made by putting other elements into a structure from the Materials Project or the Crystallography Open Database and relaxing it with the learned potential PET-OMat"}, "ground_state": {"method": "r²SCAN", "program": "dft", "energy_above_hull_meV_per_atom": 0, "magnetic_order": "none"}, "notes_on_the_results": {"notes": ["The values aren't for the structure given, but for the one to which it relaxes again in PBEsol without spin–orbit coupling, where its volume is 2.1% smaller.", "In μΩ cm, the resistivity is 1207 times the transport coupling, λ_tr, over the square of the plasma energy in eV, times 0.97 for how fully 300 K excites the phonons, and times 0.99 for the rest: the current favours the states that scatter least, and the bands change within kT of the Fermi level. The rise with temperature and the value at 77 K are by Ziman's formula, which at 77 K lay 10 to 80% above the full Boltzmann equation in our tests.", "The wire is a square one along c, the best of three directions at right angles, whose walls scatter every electron diffusely. Wires in other directions may differ: in our two tests on cubic metals, they gave up to 7% more in NiAl, and about twice as much in ReO₃.", "The mean free path isn't scaled to the converged plasma energy, and its convergence with the mesh for the Fermi surface wasn't checked. With an eighth of the points on the mesh for the Fermi surface, the resistivity comes out 4% lower, and changes by up to 5% along single directions, and the wire's differs by 2%. The full mesh's density of states is within 3% of the converged one. The phonons' own mesh wasn't refined. The phonons were calculated directly at none of the wavevectors that would double the primitive cell, so an instability there could be missed."]}, "run_times": {"this_property": ["PBEsol single point, 2 runs (6 atoms): 9 s (96 k-points) and 21 s (768 k-points) on 4 vCPUs (Intel Xeon).", "PBEsol relaxation (6 atoms, 7×7×7 k-mesh, 6 steps): 17 s on 4 vCPUs (Intel Xeon).", "PBEsol+SOC DFPT electron–phonon coupling with its ground state, Boltzmann resistivity and Eliashberg equations (6 atoms, 6×6×6 k-mesh, 3×3×3 q-mesh, 16×16×16 fine k- and q-mesh): 19 min on 60 vCPUs (Intel Xeon).", "Together these used 19 vCPU-hours."]}}